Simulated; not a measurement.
{"formula": "VFe6Rh", "space_group": "P4/mmm", "property": "optical response and colour of a metal", "method": {"name": "r²SCAN", "program": "dft", "known_error": "In our tests on 21 metals, its reflectance near 633 nm missed the measured one by 4 percentage points in the median, but by 19 to 28 in copper, TiN and AuAl₂, and in an earlier test by 38 in VN."}, "notes": ["The spectrum is that of independent particles, without local fields or spin–orbit coupling. The free electrons' damping isn't calculated, but taken as 0.1 eV. The transitions between bands are smeared by 0.1 eV, and their lifetimes, which would smooth peaks and dips, are left out.", "A reflectance is a flat surface's at normal incidence, and the colour is that of its mirror reflection in daylight. They and ε are means over polarisations. The film is free-standing and has that mean ε, and the sunlight is AM1.5G. The sphere is far smaller than the wavelength, and a value for a range is a mean over photon energy. The dip is the lowest clear local minimum from 390 to 750 nm, and its place is only rough.", "These are the figures of the magnetic order that is given, and can change much with that order. The plasma energy and colour can be far off if the moments are false.", "The lowest plasmon is taken as the first energy at which ε₁ rises through zero with an ε₂ under 2, or under 5 if that zero is sharp. The strongest peak of energy loss can lie far higher. Over 8 eV ε₁ often grazes zero, so the plasmon can be many eV wide, and another zero could have counted. Its energy hasn't been tested against measurement.", "The remaining notes are on the crystal's structure and ground state.", "r²SCAN puts the magnetic metals Cr, Fe and Co too low in energy beside many of their compounds, so one that has been made can seem unstable, most of all where that element is among its competing phases.", "r²SCAN can give a metal moments that are too large, or that the real one lacks, and can choose the wrong order."], "caution": "The crystal's structure or ground state is in some doubt; see the notes after the results.", "structure": {"cell": {"a": 4.102, "c": 5.877}, "sites": [["V", "1a", 0, 0, 0], ["Fe", "1b", 0, 0, 0.5], ["Fe", "1c", 0.5, 0.5, 0], ["Fe", "4i", 0, 0.5, 0.2473], ["Rh", "1d", 0.5, 0.5, 0.5]], "relaxed_in": "r²SCAN", "starting_structure": "a calculated one from the Open Quantum Materials Database"}, "values": {"unscreened_plasma_energy_of_free_electrons_eV": 4.79, "least_unscreened_plasma_energy_over_polarisations_eV": 4.42, "polarisation_of_plasmon_and_onset": "across c", "lowest_plasmon_eV": 9.04, "interband_onset_eV": null, "reflectance_percent": {"450 nm": 56, "550 nm": 57, "633 nm": 59, "650 nm": 59}, "permittivity_at_633_nm": {"ε1": 0.51, "ε2": 28}, "dip_in_reflectance": {"wavelength_nm": 420, "reflectance_percent": 55}, "interband_ε2": {"0.5 eV": 49, "0.75 eV": 44, "1 eV": 31, "1.25 eV": 30, "1.5 eV": 30, "2 eV": 28, "3 eV": 21, "5 eV": 7.3}, "colour_CIELAB": {"L*": 80, "a*": 1, "b*": 2, "C*": 2}, "sunlight_absorbed_by_an_opaque_piece_percent": 39, "daylight_through_a_10_nm_film_percent": 17, "width_of_hyperbolic_range_eV": 0.0, "absorption_of_a_small_sphere_in_water_um2_per_um3": {"400 to 700 nm": 11, "700 to 1350 nm": 4.4}, "mean_interband_ε2_from_800_to_2500_nm": 36}, "ground_state": {"method": "r²SCAN", "program": "dft", "energy_above_hull_meV_per_atom": 23, "magnetic_order": "ferrimagnetic"}, "notes_on_the_results": {"notes": ["The free electrons' plasma energy is 4.79 eV (5.0 across c and 4.4 along c). The plasmon is given for light polarised across c, where the crystal conducts best. That polarisation's ε₁ first rises through zero at 1.27 eV, but with an ε₂ of 30 that is too damped to count as a plasmon. The lowest zero that is sharp, or has little loss, is the plasmon at 9.04 eV.", "Up to 8 eV, the mean ε₂ of the transitions between bands has a local peak of 4.6 at 7.7 eV. For light polarised across c, the ε₂ of the transitions between bands is already over 1 at 0.3 eV, the lowest energy that is looked at, so no onset is given. A clear window, in which it stays under 1 just above the plasmon, is looked for only where the plasmon lies under 5 eV.", "At 633 nm, by axis, ε is −0.31 + 27i across c and 2.2 + 31i along c.", "The absorption of a small sphere of it in water has no strong, clear peak between 0.5 and 5 eV, but rises to 68 μm² per μm³ by 5 eV. The sphere's plasmon needs ε₁ near −3.5 and a small ε₂.", "From 0.93 eV to 1.26 eV, ε₁ is negative for one polarisation and positive for another, and that is the widest of several such stretches. But to count as hyperbolic it has to be larger in size than ε₂ in both, and no such range is 0.05 eV wide. Within that stretch it comes nearest at 1.07 eV, where ε is −8.2 + 31i across c and 8.4 + 33i along c.", "The remaining notes are on the crystal's structure and ground state.", "The ground state leaves out spin–orbit coupling, which is strong on Rh, and can change or remove the moments, and with them the order and any gap."]}, "run_times": {"this_property": ["r²SCAN single point with independent-particle optics (8 atoms, 864 k-points, 146 bands, k·p interpolation between the k-points, spin-polarised): 3.9 min on 4 vCPUs (AMD EPYC)."]}}